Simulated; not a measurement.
{"fragment": "I", "formula": "I", "covered_by": "CO*, 4 in the cell, or 3.4 a nm²", "face": "CoSi(100)", "about": "Part of a network of reactions for the thermal atomic layer deposition of CoSi on itself. The slab was cut from the crystal at rev-vdW-DF2's lattice (a = 4.419 Å), and is 7.5 Å thick, with its lowest 50% of atoms held and Co and Si outermost. In rev-vdW-DF2 it had the lowest surface energy, by only 1 to 3%, of 29 endings of 6 low-index faces that aren't polar, each in its smallest cell, at chemical potentials midway between those of the film's equilibria with its two neighbouring solids. In rev-vdW-DF2's tests of this slab with Cl, CO and an adatom, a finer k-mesh than the energies' moved an energy of adsorption by up to 0.008 eV (0.5%), a wider cell (where the site was the same) by 0.005 eV (0.3%), and more held layers by 0.01 eV (0.7%), where the percentages are of those energies' mean size. The clean slab has no moment in rev-vdW-DF2, but r²SCAN+rVV10 has a magnetic state that is 20 meV an atom lower, which isn't used.", "method": "Plane-wave PAW DFT in our DFT code. rev-vdW-DF2 made the structures and vibrations, from starts that learned potentials proposed, and r²SCAN+rVV10, optB88-vdW and RPBE are single points on those structures. optB88-vdW is close kin to rev-vdW-DF2, so their agreement shows little. RPBE has no dispersion, so it binds large fragments too weakly, to the slab and to each other. A star marks what is adsorbed. Energies are electronic, with no zero-point energy unless they say so. PET-MAD ran with D3 dispersion. The slab is Co48Si48, with its lowest 48 atoms held, in a cell of 1.17 nm² by 22.5 Å, with a dipole correction. Its k-mesh is 2×2 shifted for structures and 3×3 for energies, which are extrapolated from a Gaussian smearing of 0.2 eV. Each energy had a search for lower electronic states. rev-vdW-DF2's also tested for a magnet, and the other methods have spin only where it found one. In a bond or a structure the slab's atoms are marked (s) and the layer's (l), and z is from the slab's highest atom under the layer alone. Atoms count as bonded within 1.22 times the sum of their covalent radii plus 0.1 Å, and hollows of different stacking aren't told apart. Wavenumbers are with the slab held still, so by the reduced mass the stretch of a bond to one of its atoms is too low, by up to about half where that atom is much the lighter. The layer is held still too, so the stretch of a heavy atom's bond to one of its light atoms can be several times too low. The layer's copies are spectators, and whatever the equation names is added to them. Every structure has that same count, which stay whole on the slab but are arranged anew, and its energy is taken against the layer alone, as its own search arranged it, which needn't be the lowest way. What is added can squeeze the spectators into the rest of a small cell, which can cost more than on a wide face at this coverage. Only a metal atom that is added, bare or in a complex, may bond to spectators, and not if one of its ligands is their like. Any other bond to one counts as another species, and so as another step. Whether such a layer would form, or last at a process's temperature, isn't tested here.", "the_layer_alone_in_rev-vdW-DF2": {"copies_by_their_bonds": {"C to 1 Co": 4}}, "known_errors": ["Against 9 binding energies of H, O and small molecules on Ru, Rh and Ir, derived from measurements, the mean absolute error was 0.33 eV (29% of the mean size) in rev-vdW-DF2, 0.49 (43%) in r²SCAN+rVV10, 0.33 (29%) in optB88-vdW and 0.29 (25%) in RPBE. In rev-vdW-DF2, all of them were too strong. RPBE's error is mostly that of NH₃ and two alkanes, which it binds too weakly or not at all. In rev-vdW-DF2, 7 differences between them of over 0.2 eV (0.61 on average) were 25% off, and 100% had the right sign. So rev-vdW-DF2 missed our pass mark (0.2 eV and 25%, with differences under 50% off and 85% right in sign). Trends between faces are barely tested. No measured case had a halogen, a precursor or a large ligand, or was on Mo or a compound.", "That check is of clean faces. Among spectators only two values were checked, water's binding among O on Ru and CO's barrier to burning among O on Rh (with 0.44 of a layer, against the measured 0.5), and the mean absolute error was 0.18 eV (20% of the mean size) in rev-vdW-DF2, 0.33 (37%) in r²SCAN+rVV10, 0.18 (21%) in optB88-vdW and 0.27 (30%) in RPBE. These are too few for a pass.", "A lower arrangement may exist. A fragment that is no step's reactant has seldom had such a start.", "Of 161 random states and tops on covered faces, a search twice as long from another seed found one lower by over 0.1 eV for 29 (18%), by 1.12 eV at most, and only a higher one for 25. It found one for 1 of the 2 that had none.", "In 14 random cases with no spin in the narrower cells, VASP's r²SCAN+rVV10 gave the saddles' heights over their two ends within 0.008 eV of this program's on average (1.0% of their mean size), and 0.04 eV at worst."], "search": "The learned potential PET-MAD relaxed 68 starts, and then 32 changes to the lowest. Another learned potential relaxed the lowest again. DFT relaxed 5 of the proposed structures.", "reaction": "I(g) → I*", "its_energy_eV": {"covered": {"rev-vdW-DF2": -2.77, "r²SCAN+rVV10": -2.85, "optB88-vdW": -2.76, "RPBE": -2.18, "range": "0.67 eV, 25% of their mean size (0.09 eV without RPBE)", "signs": "agree"}, "clean": {"rev-vdW-DF2": -2.7, "r²SCAN+rVV10": -2.79, "optB88-vdW": -2.69, "RPBE": -2.19}}, "rise_from_the_clean_face_eV": {"rev-vdW-DF2": -0.07, "r²SCAN+rVV10": -0.06, "optB88-vdW": -0.07, "RPBE": 0.01, "range": "0.08 eV, of values near zero (0.01 eV without RPBE)", "signs": "too near zero to tell"}, "in_rev-vdW-DF2": {"bonded": "I to 1 Co and 1 Si", "bonded_on_the_clean_face": "I to 1 Co and 1 Si", "bonds_to_the_slab_Å": {"I1–Co(s)": [2.64], "I1–Si(s)": [2.67]}, "bader_charge_e": -0.29, "work_function_eV": {"the_layer_alone": 5.53, "with_it": 5.53}, "wavenumbers_cm-1": "37 61 118", "to_the_nearest_spectators_Å": ["I1–C(l) 3.73", "I1–C(l) 5.07", "I1–C(l) 5.30"], "structure_Å": "I1 0.00 0.00 2.30; Si(s) 0.77 -1.05 -0.03; Co(s) -0.27 1.09 -0.09; C(l) 3.11 -1.97 1.74; C(l) -0.12 -5.04 1.75; C(l) 3.01 4.33 1.75"}, "run_times": ["a search for a fragment's layers with the learned potential PET-MAD (132 atoms): 5,881 s on 16 vCPUs (AMD EPYC).", "anneals by molecular dynamics, and relaxations with a learned potential, and not DFT (104 atoms): 109 s on one shared H100.", "relaxations with a learned potential, and not DFT, 2 runs (104 to 105 atoms): 1 s each on one shared H100.", "rev-vdW-DF2 relaxation of a slab in our DFT code, 9 runs (104 to 105 atoms): 73 to 349 s each on 16 vCPUs (AMD EPYC, Intel Xeon).", "rev-vdW-DF2 single point on a slab in our DFT code, with a search for lower electronic states, 4 runs (104 to 105 atoms): 27 to 1,354 s each on 16 vCPUs (AMD EPYC, Intel Xeon).", "a search for a fragment's poses with the learned potential PET-MAD (97 atoms): 47 s on 16 vCPUs (AMD EPYC).", "a search for a fragment's poses among spectators with the learned potential PET-MAD (105 atoms): 240 s on 16 vCPUs (AMD EPYC).", "r²SCAN+rVV10 single point on a slab in our DFT code, with a search for lower electronic states, 2 runs (104 to 105 atoms): 168 to 345 s each on 16 vCPUs (AMD EPYC, Intel Xeon).", "optB88-vdW single point on a slab in our DFT code, with a search for lower electronic states, 2 runs (104 to 105 atoms): 52 to 94 s each on 16 vCPUs (AMD EPYC, Intel Xeon).", "RPBE single point on a slab in our DFT code, with a search for lower electronic states, 2 runs (104 to 105 atoms): 46 to 89 s each on 16 vCPUs (AMD EPYC, Intel Xeon).", "rev-vdW-DF2 force constants of an adsorbate by finite differences in our DFT code (105 atoms): 143 s on 16 vCPUs (AMD EPYC)."]}